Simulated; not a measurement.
{"fragment": "Co(cyclo[CCHCHCHCH])", "formula": "CoC5H4", "face": "Co(0001)", "about": "Part of a network of reactions for the thermal atomic layer deposition of Co on itself. The slab was cut from the crystal at rev-vdW-DF2's lattice (a = 2.478, c = 4.003 Å), and is 6.0 Å thick, with its lowest 50% of atoms held. It's a magnet in rev-vdW-DF2, with up to 1.7 μB on an atom, and the learned potentials that proposed its structures take no spin. In rev-vdW-DF2's tests of this slab with Cl, CO and an adatom, a finer k-mesh than the energies' moved an energy of adsorption by up to 0.02 eV (1.2%), a wider cell (where the site was the same) by 0.01 eV (0.7%), and more held layers by 0.02 eV (0.9%), where the percentages are of those energies' mean size. r²SCAN+rVV10 makes the clean slab a stronger magnet than rev-vdW-DF2 does (1.80 μB an atom against 1.67), and can stand apart on it: counted from CH₄ and H₂, it puts a C atom 0.67 eV higher, against at most 0.13 on the pure metals without spin.", "method": "Plane-wave PAW DFT. rev-vdW-DF2 made the structures and vibrations, from starts that learned potentials proposed, and r²SCAN+rVV10, optB88-vdW and RPBE are single points on those structures. optB88-vdW is close kin to rev-vdW-DF2, so their agreement shows little, and RPBE has no dispersion, so it binds large fragments too weakly. A star marks what is adsorbed. Each fragment is alone in its cell on a clean face, where a film that grows is crowded and rough. Energies are electronic, with no zero-point energy unless they say so. The slab is Co64, with its lowest 32 atoms held, in a cell of 0.85 nm² by 22.5 Å, with a dipole correction. Its k-mesh is 2×2 shifted for structures and 3×3 shifted for energies, which are extrapolated from a Gaussian smearing of 0.2 eV. Each energy had a search for lower electronic states. rev-vdW-DF2's also tested for a magnet, and the other methods have spin only where it found one. Free molecules and solids were relaxed in rev-vdW-DF2 too, in cells and meshes of their own, and each method has one cutoff for them and the slab. Atoms count as bonded within 1.22 times the sum of their covalent radii plus 0.1 Å, and hollows of different stacking aren't told apart. Wavenumbers are with the slab held still, so by the reduced mass the stretch of a bond to one of its atoms is too low, by up to about half where that atom is much the lighter.", "search": "The learned potential PET-MAD relaxed 112 starts, which were made by docking it at random sites. It then tried 96 changes to the lowest. Another learned potential relaxed 144 more starts. DFT relaxed 5 of the proposed structures.", "known_errors": ["Against 9 binding energies of H, O and small molecules on Ru, Rh and Ir, derived from measurements, the mean absolute error was 0.33 eV (29% of the mean size) in rev-vdW-DF2, 0.49 (43%) in r²SCAN+rVV10, 0.33 (29%) in optB88-vdW and 0.29 (25%) in RPBE. In rev-vdW-DF2, all of them were too strong. RPBE's error is mostly that of NH₃ and two alkanes, which it binds too weakly or not at all. In rev-vdW-DF2, 7 differences between them of over 0.2 eV (0.61 on average) were 25% off, and 100% had the right sign. So rev-vdW-DF2 missed our pass mark (0.2 eV and 25%, with differences under 50% off and 85% right in sign). Trends between faces are barely tested. No measured case had a halogen, a precursor or a large ligand, or was on Mo or a compound.", "In all 26 whole reactions that were checked against tabulated enthalpies (of metal halides, carbonyls and RuO₄), all four methods put the way from the gaseous precursor to the film too far uphill, by a mean 1.6 to 1.9 eV a molecule (47% to 57% of the mean size). Their spread doesn't show this error, and how it's shared among the steps is unknown.", "A random 75 early fragments were searched again, about three times as hard and from another seed. In rev-vdW-DF2 that found a state over 0.1 eV lower (3% of a mean formation energy) in 6 of them, by at most 0.8 eV. The larger ones among them had had about 50 to 65 starts on PET-MAD, where later ones have 112."], "first_starts_that_became_something_else_on_PET-MAD": {"Co(CHCHCHCH)C*": 12, "Co(CHCHCHCHC)*": 10, "Co(CCHCHCHC)* + H*": 3, "Co(CHCHC)(C2H2)*": 1, "others": 1}, "formation_energy_eV": {"reaction": "Co(solid) + 5 CH4(g) → Co(cyclo[CCHCHCHCH])* + 8 H2(g)", "rev-vdW-DF2": 5.82, "r²SCAN+rVV10": 6.61, "optB88-vdW": 5.88, "RPBE": 7.72, "range": "1.90 eV, 29% of their mean size (0.79 eV without RPBE)", "signs": "agree"}, "in_rev-vdW-DF2": {"bonded": "Co to 3 Co; C to 1 Co (×5)", "bonds_to_the_slab_Å": {"Co1–Co(s)": [2.24, 2.24, 2.4], "C2–Co(s)": [2.0], "C3–Co(s)": [2.18], "C5–Co(s)": [2.11], "C7–Co(s)": [2.12], "C9–Co(s)": [2.18]}, "own_bonds_Å": {"Co1–C2": 1.9, "C2–C3": 1.47, "C3–C5": 1.44, "C5–C7": 1.47, "C2–C9": 1.47, "C7–C9": 1.44}, "bader_charge_e": -0.46, "bader_charges_e": {"Co1": 0.25, "C2": -0.33, "C3": -0.16, "C5": -0.14, "C7": -0.14, "C9": -0.16}, "work_function_eV": {"clean": 5.21, "with_it": 4.33}, "d_band_centre_of_the_bonded_atoms_when_clean_eV": -1.39, "moment_of_the_cell_μB": {"clean": 106.89, "with_it": 107.27}, "largest_move_of_a_slab_atom_Å": 0.1, "wavenumbers_cm-1": "71 91 106 196 219 243 264 293 347 564 573 744 752 754 772 836 840 939 970 1003 1027 1108 1218 1246 1308 1311 3032 3038 3078 3090", "poses_and_their_eV_above_it_on_the_structures_mesh": [["Co to 3 Co; C to 1 Co (×5)", 0.0], ["Co to 3 Co; C to 1 Co (×5)", 0.02], ["Co to 3 Co; C to 1 Co (×5)", 0.16], ["Co to 3 Co; C to 2 Co; C to 1 Co (×4)", 0.17], ["Co to 3 Co; C to 2 Co; C to 1 Co (×4)", 0.21]], "structure_Å": "Co1 0.00 0.00 1.76; C2 1.63 -0.95 1.98; C3 1.80 -2.41 2.01; H4 1.01 -3.09 2.32; C5 3.21 -2.72 2.10; H6 3.60 -3.64 2.55; C7 3.95 -1.46 2.11; H8 4.94 -1.36 2.55; C9 2.99 -0.39 2.02; H10 3.20 0.64 2.34; Co(s) 1.41 -0.82 0.00; Co(s) 0.18 1.39 0.02; Co(s) -1.12 -0.86 0.02; Co(s) 2.65 -3.01 0.09; Co(s) 3.92 -0.80 0.09"}, "notes_on_the_results": {"doubts": ["It has a ring that lies on the slab, and holds its Co by only one carbon, so it's well on the way to splitting."]}, "run_times": ["a search for a fragment's poses with the learned potential PET-MAD (74 atoms): 623 s on 16 vCPUs (Intel Xeon).", "relaxations with a learned potential, and not DFT (74 atoms): 21 s on one shared H100.", "rev-vdW-DF2 relaxation of a slab, 6 runs (64 to 74 atoms): 82 to 506 s each on 16 vCPUs (AMD EPYC, Intel Xeon).", "rev-vdW-DF2 single point on a slab, with a search for lower electronic states, 3 runs (64 to 74 atoms): 138 to 294 s each on 16 vCPUs (AMD EPYC, Intel Xeon).", "r²SCAN+rVV10 single point on a slab, with a search for lower electronic states, 2 runs (64 to 74 atoms): 241 to 848 s each on 16 vCPUs (AMD EPYC, Intel Xeon).", "optB88-vdW single point on a slab, with a search for lower electronic states, 2 runs (64 to 74 atoms): 195 to 277 s each on 16 vCPUs (AMD EPYC, Intel Xeon).", "RPBE single point on a slab, with a search for lower electronic states, 2 runs (64 to 74 atoms): 124 to 166 s each on 16 vCPUs (AMD EPYC).", "rev-vdW-DF2 force constants of an adsorbate by finite differences in the DFT code, 2 runs (74 atoms): 563 to 680 s each on 16 vCPUs (AMD EPYC)."]}